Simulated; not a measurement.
{"formula": "CaNpO2(SeO3)2", "space_group": "P-1", "property": "Bader charges", "method": {"name": "r²SCAN+U (U = 1 eV on Np), with Bader's analysis of the density", "program": "our DFT code", "known_error": "In our tests on over 100 crystals, our DFT code's and VASP's mean charges of an element differed by 0.01 e in the median, and by about 0.3 e at most, in perchlorates, where our DFT code's match a calculation with all the electrons."}, "notes": ["Sites are numbered by element in the order of the structure's list, and are given only where an element's atoms differ by 0.05 e or more.", "A Bader charge is not an oxidation state: in a salt it's usually smaller, and in an alloy it also counts how the atoms share the space.", "Our own script averages the atoms' charges, and gives any maximum of the density on a bond between two like atoms of a non-metal or metalloid to those atoms.", "The values leave out spin–orbit coupling.", "The remaining notes are on the crystal's structure and ground state.", "The ground state's moments on neptunium are the spins alone, without the orbital moments that spin–orbit coupling brings. The real moments on neptunium, and their order, may be quite different, or they may vanish.", "With spin–orbit coupling a gap in r²SCAN+U is usually too narrow, so it needn't be nearer the real one than the gap without.", "r²SCAN+U can choose the wrong magnetic order, or give one to a crystal that really has none."], "caution": "The crystal's structure or ground state is in some doubt; see the notes after the results.", "structure": {"cell": {"a": 5.565, "b": 6.666, "c": 11.035, "alpha": 103.41, "beta": 93.55, "gamma": 110.96}, "sites": [["Ca", "2i", 0.1691, 0.248, 0.4368], ["Np", "2i", 0.3327, 0.7345, 0.8315], ["Se", "2i", 0.1872, 0.1865, 0.8738], ["Se", "2i", 0.2381, 0.7057, 0.3519], ["O", "2i", 0.0577, 0.6453, 0.9052], ["O", "2i", 0.0571, 0.5181, 0.649], ["O", "2i", 0.1783, 0.904, 0.4552], ["O", "2i", 0.1713, 0.9782, 0.7464], ["O", "2i", 0.3927, 0.4169, 0.8386], ["O", "2i", 0.3942, 0.181, 0.2483], ["O", "2i", 0.3922, 0.1284, 0.9704], ["O", "2i", 0.4282, 0.6245, 0.4361]], "relaxed_in": "r²SCAN+U (U = 1 eV on Np)", "starting_structure": "a guess, made by putting other elements into another crystal's structure, and relaxing or resizing it with learned potentials"}, "values": {"mean_charges_e": {"Ca": 1.67, "Np": 2.93, "Se": 2.09, "O": -1.1}, "charges_of_unlike_sites_e": {"O1": -0.85, "O2": -1.16, "O3": -1.2, "O4": -1.16, "O5": -1.11, "O6": -0.94, "O7": -1.16, "O8": -1.2}, "mean_basin_volumes_Å3": {"Ca": 11.9, "Np": 14.5, "Se": 16.1, "O": 15.6}}, "ground_state": {"method": "r²SCAN+U", "program": "our DFT code", "energy_above_hull_meV_per_atom": 0, "magnetic_order": "antiferromagnetic", "kind_of_order_is_decided_in_this_method": false}, "notes_on_the_results": {"notes": ["The remaining notes are on the crystal's structure and ground state.", "The magnetic order is undecided, since the lowest states are too close to rank with confidence.", "The gap depends on the order: in r²SCAN+U and on the same k-points, another state, with a net moment of 1.0 μB per formula unit, has a gap that is 0.08 eV narrower."]}, "run_times": {"this_property": ["Our DFT code, r²SCAN+U single point with Bader charges (24 atoms, 120 k-points, spin-polarised): 7.3 min on 16 vCPUs (Intel Xeon)."]}}